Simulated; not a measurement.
{"formula": "BaAg2CrS4", "space_group": "I222", "property": "magnetic ground state among collinear orders", "method": {"name": "r²SCAN", "program": "dft", "known_error": "On insulators without a U in our tests, it told rightly whether a magnet has a net moment or is an antiferromagnet in 124 of 135, missed measured ordered moments by 0.4 μB on average, and gave an order to 9 of 22 that really have none. Its competing phases and elements may have used any of our builds. Put on one zero, their energies agreed within 0.13 meV per atom in nine of ten, but about one magnetic run in fifty ended in another state."}, "notes": ["The moments are spins alone, and a site's is that within a sphere whose radius is about 0.4 of its atom's shortest bond."], "caution": "Some of these results are doubtful; see the notes after them.", "structure": {"cell": {"a": 6.543, "b": 7.079, "c": 8.098}, "sites": [["Ag", "4i", 0, 0, 0.3138], ["Ba", "2b", 0.5, 0, 0], ["Cr", "2d", 0, 0.5, 0], ["S", "8k", 0.1844, 0.3134, 0.1577]], "relaxed_in": "r²SCAN", "starting_structure": "a calculated one from the Open Quantum Materials Database"}, "values": {"magnetic_order": "ferromagnetic", "kind_of_order_is_decided_in_this_method": false, "net_moment_μB_per_formula_unit": 2.0, "magnetisation_T": 0.12, "site_moments_μB": {"Cr": 1.91, "S": -0.04}, "list_of_orders": [{"order": "parallel spins", "energy_meV_per_magnetic_atom": 0}, {"order": "spins opposed in half of the Cr–Cr pairs at 6.30 Å, all at 6.54 Å and none at 7.08 Å", "energy_meV_per_magnetic_atom": 0.9}, {"order": "spins opposed in half of the Cr–Cr pairs at 6.30 Å, none at 6.54 Å and all at 7.08 Å", "energy_meV_per_magnetic_atom": 1.6}, {"order": "spins opposed in half of the Cr–Cr pairs at 6.30 Å, all at 6.54 Å and all at 7.08 Å", "energy_meV_per_magnetic_atom": 1.9}, {"order": "spins opposed in all of the Cr–Cr pairs at 6.30 Å, none at 6.54 Å and none at 7.08 Å", "energy_meV_per_magnetic_atom": 2.5}]}, "ground_state": {"method": "r²SCAN", "program": "dft", "energy_above_hull_meV_per_atom": 73}, "notes_on_the_results": {"notes": ["By their coarse meshes of k-points, the list's energies can be several meV off.", "The magnetic order is undecided, since the lowest states are too close to rank with confidence. One of them has opposed spins and no net moment, and the values are for another.", "This is the lowest state found from ten collinear starts. The list's distances and energies, per Cr, are from rougher runs with fewer k-points, on the structure relaxed from parallel spins. With the full k-points, and relaxed only where that promised a gain, the best other state lies 0.9 meV per Cr higher. In the rougher runs, an opposed order at +2.5 meV per Cr has a gap in r²SCAN that is 0.10 eV narrower than parallel spins'. The list leaves out the state without moments, which lies at +1159.", "Calculated moments can open a gap as narrow as this crystal's in one that is really a metal, as r²SCAN's do in TaSe₂, though a real gap may also be wider."]}}